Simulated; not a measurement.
{"formula": "Ca2NiSbO6", "space_group": "P2_1/m", "property": "Bader charges", "method": {"name": "r²SCAN+U (U = 2.4 eV on Ni), with Bader's analysis of the density", "program": "our DFT code", "known_error": "In our tests on over 100 crystals, our DFT code's and VASP's mean charges of an element differed by 0.01 e in the median, and by about 0.3 e at most, in perchlorates, where our DFT code's match a calculation with all the electrons."}, "notes": ["Sites are numbered by element in the order of the structure's list, and are given only where an element's atoms differ by 0.05 e or more.", "A Bader charge is not an oxidation state: in a salt it's usually smaller, and in an alloy it also counts how the atoms share the space.", "Our own script averages the atoms' charges, and gives any maximum of the density on a bond between two like atoms of a non-metal or metalloid to those atoms.", "Electrons between the atoms, as in an electride, count as an atom's unless the density has a maximum there.", "The values leave out spin–orbit coupling.", "The remaining notes are on the crystal's structure and ground state.", "r²SCAN+U can choose the wrong magnetic order, or give one to a crystal that really has none."], "caution": "The crystal's structure or ground state is in some doubt; see the notes after the results.", "structure": {"cell": {"a": 5.454, "b": 7.618, "c": 5.542, "beta": 87.85}, "sites": [["Ca", "2e", 0.0178, 0.25, 0.4381], ["Ca", "2e", 0.4936, 0.25, 0.9592], ["Ni", "2a", 0, 0, 0], ["Sb", "2d", 0.5, 0, 0.5], ["O", "2e", 0.5989, 0.25, 0.5329], ["O", "2e", 0.9134, 0.25, 0.0321], ["O", "4f", 0.2012, 0.0473, 0.7043], ["O", "4f", 0.3091, 0.0483, 0.2165]], "relaxed_in": "r²SCAN+U (U = 2.4 eV on Ni)", "starting_structure": "a calculated one from the Alexandria database"}, "values": {"mean_charges_e": {"Ca": 1.61, "Ni": 1.47, "Sb": 3.06, "O": -1.29}, "charges_of_unlike_sites_e": {"O1": -1.38, "O2": -1.09, "O3": -1.3, "O4": -1.34}, "mean_basin_volumes_Å3": {"Ca": 11.2, "Ni": 8.1, "Sb": 8.6, "O": 12.6}}, "ground_state": {"method": "r²SCAN+U", "program": "our DFT code", "energy_above_hull_meV_per_atom": 58, "magnetic_order": "ferromagnetic", "kind_of_order_is_decided_in_this_method": false}, "notes_on_the_results": {"notes": ["The remaining notes are on the crystal's structure and ground state.", "The magnetic order is undecided, since the lowest states are too close to rank with confidence.", "The crystal comes out as a metal with its U, which suits insulators: a U favours moments, and an order of charges or orbitals that would open a gap can be missed."]}, "run_times": {"this_property": ["Our DFT code, r²SCAN+U single point with Bader charges (20 atoms, 480 k-points, spin-polarised): 2.0 min on 16 vCPUs (AMD EPYC)."]}}